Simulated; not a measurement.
{"formula": "Ag6SbF12", "space_group": "R-3", "property": "a calculation that gave no result", "of": {"calculation": "the phonons' Boltzmann equation", "settings": {"functional": "r2SCAN", "temperature": 300, "grain": 100}}, "method": {"name": "the phonons' Boltzmann equation, for the crystal as relaxed in r²SCAN", "program": "dft"}, "notes": ["The remaining notes are on the crystal's structure and ground state.", "Without a U, r²SCAN can turn an insulating oxide or halide with moments into a metal.", "r²SCAN can give a metal moments that are too large, or that the real one lacks, and can choose the wrong order."], "caution": "The crystal's structure or ground state is in some doubt; see the notes after the results.", "structure": {"cell": {"a": 10.209, "c": 9.985}, "sites": [["Ag", "18f", 0.0311, 0.2402, 0.6384], ["Sb", "3a", 0, 0, 0], ["F", "18f", 0.0158, 0.2316, 0.3947], ["F", "18f", 0.0622, 0.1738, 0.8905]], "relaxed_in": "r²SCAN", "starting_structure": "a calculated one from the Alexandria database"}, "ground_state": {"method": "r²SCAN", "program": "dft", "energy_above_hull_meV_per_atom": 34, "magnetic_order": "ferromagnetic", "kind_of_order_is_decided_in_this_method": false}, "notes_on_the_results": {"notes": ["The conductivity isn't settled, since in 13 of the 37 pairs of displaced supercells the electrons settled with other magnetic moments than the crystal's at rest. The supercells have other k-points and another smearing than the ground state, which can change a metal's moments too.", "The remaining notes are on the crystal's structure and ground state.", "The magnetic order is undecided, since a rougher run with opposed spins, which are slight within the atomic spheres, ended near or below parallel spins and wasn't followed up.", "The ground state's Fermi level lies about 0.2 eV below a gap of about 0.9 eV, with 1 hole between them for every 19 atoms."]}, "run_times": {"this_calculation": ["Drawing of randomly displaced supercells: 3 s on 4 vCPUs (AMD EPYC).", "r²SCAN single point, 78 runs (spin-polarised): from 41 s (57 atoms, 18 k-points) to 4.7 min (95 atoms, 36 k-points) on 16 vCPUs (AMD EPYC), summing to 2.4 h.", "Together these used 39 vCPU-hours."]}}